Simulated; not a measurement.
{"formula": "RbLi3(NO3)4", "space_group": "R32", "property": "refractive index and optical absorption", "method": {"name": "r²SCAN by independent particles, moved to HSE06's gap, without excitons, local fields, phonons or spin–orbit coupling", "program": "dft", "known_error": "In our tests on 54 crystals with direct gaps over 1.2 eV, it missed the refractive index measured below the gap by 3% on average, while Abbe numbers were about a quarter too high, and absorption near the edge was often only half the measured."}, "notes": ["Local fields, which are strong in a molecule or a molecular ion, would lower the index most along its bonds, and can halve the birefringence.", "The nitrate ion also absorbs light near 4.1 eV, by an excitation within the ion, which a band gap leaves out (in water at 303 nm: Holliman et al., 2017, Sci. Rep. 7, 11105).", "Coordinates of k are in the reciprocal axes of the conventional cell.", "The remaining notes are on the crystal's structure and ground state.", "The gap in r²SCAN is typically 20 to 30% too narrow, by our tests."], "structure": {"cell": {"a": 9.78, "c": 8.375}, "sites": [["Rb", "3a", 0, 0, 0], ["Li", "9d", 0.5381, 0, 0], ["N", "3b", 0, 0, 0.5], ["N", "9e", 0.4564, 0, 0.5], ["O", "9e", 0.5857, 0, 0.5], ["O", "9e", 0.8717, 0, 0.5], ["O", "18f", -0.0001, 0.2122, 0.7917]], "relaxed_in": "r²SCAN", "starting_structure": "a calculated one from the Alexandria database"}, "values": {"refractive_index_at_long_wavelengths": 1.62, "electronic_permittivity": 2.63, "refractive_index_at_589_nm": 1.64, "refractive_index_at_589_nm_by_polarisation": {"across c": 1.74, "along c": 1.44}, "birefringence_at_long_wavelengths": 0.28, "birefringence_at_589_nm": 0.3, "abbe_number": 39, "onset_of_direct_absorption_at_1_per_μm_eV": 5.38, "onset_above_band_gap_eV": 0.65, "onset_of_direct_absorption_at_10_per_μm_eV": 6.32, "direct_absorption_at_589_nm_per_μm": 0, "efficiency_of_an_ideal_solar_cell_0.5_μm_thick_by_direct_absorption_percent": 0.0}, "ground_state": {"method": "r²SCAN", "program": "dft", "energy_above_hull_meV_per_atom": 46, "magnetic_order": "none"}, "notes_on_the_results": {"notes": ["Every transition is moved up by 1.50 eV, which makes the least direct gap 4.74 eV, as in HSE06. That is also its band gap.", "The transition across r²SCAN's least direct gap, at the zone-boundary point k = (0, 1, 0.5), is forbidden or nearly so: its Kane energy 2|p|²/m is under 0.01 eV. The first transition at that point whose mean Kane energy is 1 eV or more lies 2.19 eV higher.", "Direct absorption that is under 1 per μm, but can still matter in a thick piece, begins at the least direct gap of 4.74 eV.", "Some polarisation reaches 1 per μm at 5.36 eV, and at 5.56 eV all of them do, a spread of 0.21 eV. By axis, it is first reached at 5.36 eV across c and 5.56 eV along c. In between, the strongest absorption falls back to 0.64 per μm, at 5.51 eV.", "Up to 12 eV, the mean ε₂, smoothed by 0.1 eV, has peaks of 0.29 at 5.8 eV and 7.2 at 7.1 eV.", "The onsets share the error of HSE06's gap. In our tests on crystals other than halides to which it gave 4 to 6 eV, HSE06 missed 14 measured band gaps by 0.4 eV on average, nearly always too narrow, and 28 edges of absorption by as much, either way."]}, "run_times": {"this_property": ["HSE06 single point with band energies (20 atoms, 3×3×3 k-mesh, bands at 3 k-points): 26 s on 16 vCPUs (Intel Xeon).", "r²SCAN single point with independent-particle optics (20 atoms, 100 k-points, 109 bands, k·p interpolation between the k-points): 74 s on 4 vCPUs (Intel Xeon).", "r²SCAN single point with independent-particle optics (20 atoms, 100 k-points, 1 k-point for the optics, 30 empty bands): 34 s on 4 vCPUs (Intel Xeon).", "Together these used 14 vCPU-minutes."]}}